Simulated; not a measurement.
{"formula": "Cd2GeSiP4", "space_group": "I-4", "property": "point defect", "of": {"defect": "Al on Si's site"}, "method": {"name": "r²SCAN supercell at one k-point, searched from several starting structures in PBEsol, corrected for its size, and set against HSE06's band edges", "program": "VASP 6.6.1, with our DFT code for the band edges and the permittivity, and pydefect 0.10.1 for the correction", "known_error": "Twenty-four acceptors' levels were 0.26 eV from measured ones on average, and mostly too deep; formation energies were 0.5 eV off for Schottky and Frenkel pairs, nearly all in halides, and a like calculation of neutral oxygen vacancies was 0.8 eV off."}, "notes": ["Charges from +1 to −1 were calculated, in a supercell of 48 atoms whose images lie 10.5 Å apart. There, at one mean-value k-point, away from Γ, VASP relaxed eight defect structures with PBEsol, and then, with r²SCAN, the best at each charge that the defect held. A relaxation stops, often at its first step in the second functional, once it is predicted to gain under 4 meV more in the first or 8 meV in the second, and that gain is counted. One that runs out of steps may have up to 50 meV left. The size correction (after Kumagai and Oba) uses a static permittivity of 12.5 to 12.8 by axis.", "Only the nearest neighbours are listed, so longer bonds may be left out.", "The remaining notes are on the crystal's structure and ground state.", "The gap in r²SCAN is typically 20 to 30% too narrow, by our tests."], "caution": "Some of these results are doubtful; see the notes after them.", "values": {"host_band_gap_eV": 2.08, "stable_charges": [0, -1], "transition_levels": [{"charges": "0/-1", "above_valence_band_eV": 0.03, "below_conduction_band_eV": 2.05, "kind": "shallow acceptor"}], "formation_energy_with_fermi_level_at_valence_band_top_eV": {"0": 1.13, "-1": 1.17}, "formation_energy_with_fermi_level_in_mid_gap_eV": 0.12, "growth_for_these_energies": {"favours_the_defect": "most", "chemical_potentials_from_elements_at_0_K_eV": {"Al": -1.22, "Si": -0.55}, "in_equilibrium_with": ["solid CdGeP₂ from the Materials Project", "solid AlP from the Materials Project", "solid CdP₂ from the Materials Project", "solid Cd₃P₂ from the Materials Project"]}}, "structure": {"cell": {"a": 5.728, "c": 10.65}, "sites": [["Cd", "2a", 0, 0, 0], ["Cd", "2c", 0, 0.5, 0.25], ["Ge", "2b", 0, 0, 0.5], ["Si", "2d", 0, 0.5, 0.75], ["P", "8g", 0.2101, 0.2561, 0.628]], "relaxed_in": "r²SCAN", "starting_structure": "a calculated one from the Open Quantum Materials Database"}, "ground_state": {"method": "r²SCAN", "program": "our DFT code", "energy_above_hull_meV_per_atom": 0, "magnetic_order": "none"}, "notes_on_the_results": {"notes": ["Aligned by the mean electrostatic potential, HSE06's valence-band top lies 0.28 eV below r²SCAN's, and its conduction-band bottom 0.18 eV above r²SCAN's, whose gap is 1.63 eV with the supercell's settings. Unless it is said below, a deep level stays put while those edges move, so its depth changes by that edge's shift.", "The level (0/−1) is shallow: no deeper state of its hole was found by a search that began in PBEsol, and a hydrogen-like model with a calculated band mass of 0.37 free-electron masses binds it by roughly 0.032 eV.", "At a charge of −1, it has 4 P at 2.33 Å, where Si had 4 P at 2.26 Å.", "With the Fermi level at the valence-band top, the formation energy is 1.54 eV at a charge of +1. By these runs that charge is never stable, and in a larger cell the defect may not keep it.", "With the Fermi level less than 0.92 eV below the conduction-band bottom its energy is below zero, so it would form until it had pushed the Fermi level back."]}, "run_times": {"this_property": ["Our DFT code, r²SCAN single point (8 atoms, 4×4×4 k-mesh): 10 s on 4 vCPUs (AMD EPYC).", "Our DFT code, HSE06 single point with band energies (8 atoms, 4×4×4 k-mesh, bands at 1 k-point): 28 s on 16 vCPUs (AMD EPYC).", "Our DFT code, r²SCAN single point with band energies (8 atoms, 5×5×5 k-mesh, bands at 4 k-points): 7 s on 4 vCPUs (AMD EPYC).", "Our DFT code, r²SCAN DFPT Γ-point phonons, permittivity and Born charges with their ground state (8 atoms, 5×5×5 k-mesh, further k-points of its own for the field's response): 30 s on 16 vCPUs (AMD EPYC).", "pydefect, finite-size charge corrections, 9 runs: 2 to 4 s each on 4 vCPUs, summing to 22 s.", "Its runs, timed or not, include those on the perfect crystal, and any on an element, but not those behind its hull of competing phases."]}}